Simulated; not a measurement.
{"what": "The passage of one Bi atom through monolayer 1H-MoSe₂ with one Se vacancy in the upper face.", "series": ["Metals through monolayer 1H-MoSe₂ with one Se vacancy in the upper face (the metal changes)", "Bi through openings in monolayer 1H-MoSe₂ (the opening changes)", "Bi through sheets with one chalcogen vacancy in the upper face (the sheet changes)"], "method": "Plane-wave PAW DFT in our DFT code, with a smooth cutoff about 450 eV, Gaussian smearing of 0.01 eV, a dipole correction and a search for lower electronic states at each minimum and top. Structures, and every value that names no other method, are from r²SCAN+rVV10 on Γ alone, at its own lattice constant. The values of HSE06+rVV10, rev-vdW-DF2, RPBE are single points at those structures, and not their own minima or saddles. HSE06's rVV10 has our DFT code's own fitted damping. RPBE has no dispersion. Each value under energies includes the change that r²SCAN+rVV10 gave on a Γ-centred 3×3 k-mesh. The periodic cell is neutral, with one guest, and the sheet free-standing, with no substrate, metal film or field. Energies are static, with no zero-point or thermal terms, and with collinear spin and no spin–orbit coupling.", "search": "The learned potential PET-MAD-S 1.6 proposed the structures: it dropped the atom on up to ten spots of each face (or of one, where they're alike) and put it at 16 random places in the sheet, all within 2.5 Å of the defect's middle, and relaxed 11 ways through, of which 3 had their minima relaxed in DFT. The minima and tops given here were then relaxed in r²SCAN+rVV10, with every atom free and the cell fixed, the tops by a climbing elastic band. The atom was also dropped into the widest channel in r²SCAN+rVV10 itself. The path is the lowest over all those hops, which may be joined through copies by symmetry. Hops that looked far lower than the highest weren't climbed. No path was tried on which the atom stays behind in place of one of the sheet's, so a lower route may exist.", "lab_check": "The barriers are unchecked, as we found no measured one for a metal's passage through a known opening. Against related measurements, mostly on supported sheets or bulk crystals, r²SCAN+rVV10 missed two of our marks. Taking a top under the free atom's energy plus 0.3 eV as passable, it gave 4 of 5 reported outcomes (3 of them inferred with DFT's help), but not the only one that was blocked, Au at bilayer silica. For K on graphene it gave a binding 46% (0.46 eV) stronger, and a height just over 7% lower, than those on graphite, against marks of 25% and 7%. It met our marks on 6 bond lengths in graphene's holes (1.2% off on average; 4 are EXAFS fits of N-doped carbon powders) and on adatoms' sites and magnetism (5 of 6 right, but not Co's site).", "known_errors": "The search can miss a lower path or minimum. A second one, with other random starts and twice the effort, moved 5 of 58 random cases' barriers by over 0.1 eV: one down by 0.4 eV (53%), and four up by 8 to 14%. Another learned potential led DFT to a barrier over 0.1 eV lower in 2 of 27 (by 4 to 5%), and to such a deeper minimum in 1 of 28 (by 7% of its binding). Cells about twice as large moved 10 barriers by 0.05 eV on average (1.5% of their mean, but 45% of the smallest), and their binding energies by up to 7%, though the cases that depend most on the k-mesh weren't among them. In 4 cases VASP, on the same structures, differed by up to 0.02 eV in the barrier (at most 8%) and up to 0.13 eV in the binding energy (29% of that one).", "definitions": "A minimum counts if the guest has pulled none of the sheet's atoms from its place and lies within 3.3 Å of the defect's axis, or else only where no other was found. A landing is the lowest such one that an atom dropped from that side relaxed into, which can lie within the sheet, or at which the proposed paths stopped at over 2.2 Å from the middle on that side, if the way from there has the same top. A barrier is the path's top over that landing, so it leaves out the energy to get away again afterwards. The binding energy is the free atom's and the empty sheet's, less that of the deepest minimum that counts, which needn't lie on the path. A height is over the sheet's middle plane, as that lies about the atom. The solid metal is rhombohedral Bi.", "doubts": ["Some of these results are doubtful; see the notes after them."], "empty_sheet": {"cell": "Mo27Se53", "unstrained_lattice_constant_A": 3.304, "faces_are_alike": false, "widest_straight_channel_radius_to_the_nuclei_A": 1.83, "cell_moment_muB": {"r²SCAN+rVV10": 0.0, "HSE06+rVV10": 0.0, "rev-vdW-DF2": 0.0, "RPBE": 0.0}, "highest_filled_and_lowest_empty_level_from_the_upper_vacuum_eV": {"r²SCAN+rVV10": [-5.6, -4.42], "HSE06+rVV10": [-5.84, -4.23]}, "about": "This is the lowest form that was found from starts near the plain cut. One whose atoms have hopped to other sites could be lower.", "largest_move_as_the_opening_relaxed_A": 0.16}, "free_atom_moment_muB": {"r²SCAN+rVV10": 3.0, "HSE06+rVV10": 3.0, "rev-vdW-DF2": 3.0, "RPBE": 3.0}, "energies": {"barrier_from_above_eV": {"r²SCAN+rVV10": 6.97, "HSE06+rVV10": 6.77, "rev-vdW-DF2": 6.75, "RPBE": 6.67}, "barrier_from_below_eV": {"r²SCAN+rVV10": 4.16, "HSE06+rVV10": 3.45, "rev-vdW-DF2": 3.84, "RPBE": 4.4}, "binding_energy_eV": {"r²SCAN+rVV10": 3.12, "HSE06+rVV10": 3.7, "rev-vdW-DF2": 3.29, "RPBE": 2.23}, "top_over_the_free_atom_eV": {"r²SCAN+rVV10": 3.84, "HSE06+rVV10": 3.07, "rev-vdW-DF2": 3.46, "RPBE": 4.44}, "deepest_minimum_over_the_solid_metal_eV": {"r²SCAN+rVV10": -0.58}, "top_over_the_solid_metal_eV": {"r²SCAN+rVV10": 6.39}, "deepest_minimum_over_an_adatom_on_the_perfect_sheet_eV": {"r²SCAN+rVV10": -2.79, "HSE06+rVV10": -3.3, "rev-vdW-DF2": -2.89, "RPBE": -2.27}, "top_over_an_adatom_on_the_perfect_sheet_eV": {"r²SCAN+rVV10": 4.17, "HSE06+rVV10": 3.46, "rev-vdW-DF2": 3.85, "RPBE": 4.4}}, "agreement": {"barrier_from_above": "The 4 functionals span 0.30 eV (4% of r²SCAN+rVV10's value), and agree on the sign.", "binding_energy": "The 4 functionals span 1.47 eV (47% of r²SCAN+rVV10's value), and agree on the sign.", "top_over_the_free_atom": "The 4 functionals span 1.37 eV (36% of r²SCAN+rVV10's value), and agree on the sign."}, "rates": {"about": "log₁₀ of the passages a second of an atom at the upper landing, by Arrhenius's law with an assumed, and not calculated, attempt frequency of 10¹³ per second. It leaves out getting away on the far side, and the atom's leaving by easier ways.", "at_100_C": {"r²SCAN+rVV10": -81.1, "HSE06+rVV10": -78.4, "rev-vdW-DF2": -78.2, "RPBE": -77.1, "spread_in_decades": 4.1}, "at_400_C": {"r²SCAN+rVV10": -39.2, "HSE06+rVV10": -37.7, "rev-vdW-DF2": -37.5, "RPBE": -36.9, "spread_in_decades": 2.2}}, "landing_from_above": {"height_A": 2.12, "nearest_neighbours_A": {"Mo": [2.86, 2.87, 2.88]}, "guest_hirshfeld_moment_muB": 0.17, "guest_bader_charge_e": 0.22, "largest_move_of_a_sheet_atom_A": 0.17, "cell_moment_muB": {"r²SCAN+rVV10": 1.0, "HSE06+rVV10": 1.0, "rev-vdW-DF2": 1.0, "RPBE": 1.0}, "highest_filled_and_lowest_empty_level_from_the_upper_vacuum_eV": {"r²SCAN+rVV10": [-5.37, -5.08], "HSE06+rVV10": [-5.61, -4.97]}}, "landing_from_below": {"height_A": -4.7, "nearest_neighbours_A": {"Se": [3.58, 3.58, 3.59]}, "guest_hirshfeld_moment_muB": 2.57, "guest_bader_charge_e": 0.11, "largest_move_of_a_sheet_atom_A": 0.01, "cell_moment_muB": {"r²SCAN+rVV10": 3.0, "HSE06+rVV10": 3.0, "rev-vdW-DF2": 3.0, "RPBE": 3.0}, "highest_filled_and_lowest_empty_level_from_the_upper_vacuum_eV": {"r²SCAN+rVV10": [-5.2, -4.43], "HSE06+rVV10": [-5.4, -4.25]}}, "top_of_the_path": {"height_A": -1.72, "nearest_neighbours_A": {"Se": [2.55, 2.73], "Mo": [2.77, 3.0]}, "guest_hirshfeld_moment_muB": 0.03, "guest_bader_charge_e": 0.45, "sheet_bonds_opened": ["Mo–Se from 2.49 to 5.09 Å"], "sheet_bonds_made": ["Mo–Se from 4.21 to 2.64 Å"], "largest_move_of_a_sheet_atom_A": 1.51, "cell_moment_muB": {"r²SCAN+rVV10": 1.0, "HSE06+rVV10": 1.0, "rev-vdW-DF2": 1.0, "RPBE": 1.0}, "highest_filled_and_lowest_empty_level_from_the_upper_vacuum_eV": {"r²SCAN+rVV10": [-5.12, -4.72], "HSE06+rVV10": [-5.37, -4.61]}, "energy_of_bending_the_sheet_alone_eV": 6.26}, "path": {"about": "From above to below, in r²SCAN+rVV10, without the finer mesh. Energies count from the landing from above, and the images' include the smearing's entropy.", "steps": [{"minimum_eV": 0.0, "height_A": 2.12, "nearest_neighbours_A": {"Mo": [2.86, 2.87, 2.88]}}, {"hop": "climbed", "top_eV": 6.97, "images_height_A": [2.12, 1.47, 0.91, -0.1, -1.72, -2.76, -3.86, -4.89, -4.31], "images_eV": [0.0, 3.06, 3.63, 4.98, 6.97, 5.51, 3.52, 2.85, 2.88], "images_cell_moment_muB": [1.0, 1.0, 1.0, 1.0, 1.0, 1.0, 1.0, 3.0, 1.0]}, {"minimum_eV": 2.88, "height_A": -4.31, "nearest_neighbours_A": {"Se": [2.71]}}, {"hop": "not climbed, as it looked far lower than the highest"}, {"minimum_eV": 2.82, "height_A": -4.7, "nearest_neighbours_A": {"Se": [3.58, 3.58, 3.59]}}], "crosses_this_far_from_the_axis_A": 0.9, "higher_paths_tops_eV": [7.78]}, "structures": {"about": "Cartesian positions in Å, from r²SCAN+rVV10, of the guest and of 24 of the sheet's atoms about its way.", "cell": [[14.866, 8.583, 0.0], [-14.866, 8.583, 0.0], [0.0, 0.0, 17.0]], "empty": ["Mo 3.26 -1.88 -0.04", "Mo 1.57 0.90 -0.10", "Se 3.19 0.00 1.62", "Se 3.29 0.02 -1.70", "Mo 4.93 0.95 0.00", "Mo -1.57 0.90 -0.10", "Se 0.00 0.00 -1.81", "Mo -3.29 3.79 0.00", "Se -1.60 2.76 1.62", "Se -1.66 2.84 -1.70", "Mo 0.00 3.77 -0.04", "Se 1.60 2.76 1.62", "Se 1.66 2.84 -1.70", "Mo 3.29 3.79 0.00", "Se 4.94 2.85 1.67", "Se 4.96 2.86 -1.64", "Mo -3.26 -1.88 -0.04", "Se -1.59 -2.76 1.62", "Se -1.63 -2.86 -1.70", "Mo 0.00 -1.81 -0.10", "Se 1.59 -2.76 1.62", "Se 1.63 -2.86 -1.70", "Se -3.19 0.00 1.62", "Se -3.29 0.02 -1.70"], "landing_from_above": ["Bi 0.01 0.02 2.13", "Mo 3.31 -1.89 0.00", "Mo 1.69 0.93 0.00", "Se 3.33 0.00 1.67", "Se 3.32 0.00 -1.67", "Mo 4.97 0.95 -0.01", "Mo -1.68 0.91 -0.01", "Se 0.00 0.01 -1.64", "Mo -3.30 3.81 0.00", "Se -1.65 2.83 1.66", "Se -1.65 2.85 -1.65", "Mo 0.01 3.81 0.01", "Se 1.66 2.85 1.67", "Se 1.65 2.86 -1.65", "Mo 3.31 3.81 0.00", "Se 4.97 2.86 1.65", "Se 4.96 2.86 -1.66", "Mo -3.31 -1.89 -0.01", "Se -1.66 -2.84 1.65", "Se -1.66 -2.86 -1.67", "Mo -0.02 -1.89 -0.03", "Se 1.65 -2.82 1.65", "Se 1.65 -2.85 -1.66", "Se -3.33 -0.01 1.67", "Se -3.32 0.00 -1.68"], "landing_from_below": ["Bi 0.02 2.02 -4.76", "Mo 3.26 -1.89 -0.04", "Mo 1.57 0.91 -0.10", "Se 3.18 0.00 1.61", "Se 3.29 0.02 -1.70", "Mo 4.93 0.95 0.00", "Mo -1.57 0.91 -0.10", "Se 0.00 -0.01 -1.81", "Mo -3.29 3.79 0.01", "Se -1.59 2.76 1.61", "Se -1.67 2.84 -1.70", "Mo 0.00 3.77 -0.04", "Se 1.59 2.76 1.61", "Se 1.67 2.84 -1.70", "Mo 3.29 3.79 0.01", "Se 4.94 2.85 1.67", "Se 4.96 2.86 -1.64", "Mo -3.26 -1.89 -0.04", "Se -1.59 -2.76 1.62", "Se -1.62 -2.86 -1.70", "Mo 0.00 -1.81 -0.09", "Se 1.59 -2.76 1.62", "Se 1.62 -2.86 -1.70", "Se -3.18 0.00 1.61", "Se -3.29 0.02 -1.70"], "top_of_the_path": ["Bi 0.83 0.97 -2.02", "Mo 3.36 -1.95 -0.13", "Mo 2.85 1.68 -0.25", "Se 3.30 -0.03 1.51", "Se 3.74 -0.15 -1.85", "Mo 5.24 0.74 0.06", "Mo -1.77 0.70 -0.55", "Se -0.93 -0.77 -2.63", "Mo -3.27 3.74 -0.08", "Se -1.51 2.54 1.30", "Se -1.72 2.92 -1.90", "Mo -0.01 3.91 -0.19", "Se 1.62 2.94 1.53", "Se 1.82 3.52 -1.89", "Mo 3.31 4.19 0.09", "Se 4.87 2.79 1.67", "Se 4.87 2.80 -1.52", "Mo -3.43 -1.98 -0.15", "Se -1.66 -2.74 1.46", "Se -1.94 -3.22 -1.83", "Mo -0.29 -1.96 -0.49", "Se 1.43 -2.58 1.38", "Se 1.66 -2.90 -1.83", "Se -3.15 -0.05 1.42", "Se -3.67 -0.09 -1.89"]}, "notes_on_the_results": {"doubts": ["The program couldn't confirm that the top is a first-order saddle."]}, "run_times": ["relaxation with r²SCAN+rVV10 in our DFT code (3 atoms): 7 s on 8 vCPUs (AMD EPYC).", "starting structures, relaxed by the learned potential PET-MAD-S 1.6 (80 atoms): 46 s on 4 vCPUs (AMD EPYC).", "r²SCAN+rVV10 relaxations in our DFT code, with searches for lower electronic states, 23 runs (80 to 81 atoms): 147 to 903 s each on 16 vCPUs (AMD EPYC).", "a search for resting places and paths, by the learned potential PET-MAD-S 1.6 (81 atoms): 1,138 s on 8 vCPUs (Intel Xeon).", "r²SCAN+rVV10 climbing elastic band in our DFT code, with a search for lower electronic states at its top, 3 runs (81 atoms): 3,331 to 4,051 s each on 16 vCPUs (AMD EPYC).", "single points in our DFT code, with searches for lower electronic states, by r²SCAN+rVV10, rev-vdW-DF2, RPBE, 5 runs (1 to 81 atoms): 51 to 1,976 s each on 16 vCPUs (AMD EPYC).", "HSE06+rVV10 single point in our DFT code, started from r²SCAN+rVV10's, with searches for lower electronic states, 4 runs (1 to 81 atoms): 17 to 73 s each on one H200.", "single points in our DFT code, with searches for lower electronic states, by r²SCAN+rVV10 (80 atoms): 614 s on 16 vCPUs (AMD EPYC).", "HSE06+rVV10 single point in our DFT code, started from r²SCAN+rVV10's, with searches for lower electronic states (80 atoms): 50 s on one H100.", "r²SCAN+rVV10 relaxation of the solid metal in our DFT code (2 atoms): 22 s on 8 vCPUs (AMD EPYC)."]}